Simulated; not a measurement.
{"formula": "GeTa2O6", "space_group": "Cc", "property": "doping limits", "method": {"name": "r²SCAN supercells of the charged native defects, at one k-point, corrected for their size, and set against HSE06's band edges", "program": "VASP 6.6.1, with our DFT code for the band edges and the permittivity, and pydefect 0.10.1 for the correction", "known_error": "Where two crystals' limits differed by 0.75 eV or more, the one with the lower value had reached the higher measured carrier density in 26 of 26 p-type pairs, mostly against three oxides, and 36 of 47 n-type ones, and in wide gaps the limits can be too hopeful by 0.7 eV or more."}, "notes": ["The limits are from vacancies of Ge, Ta and O; interstitial Ge, Ta and O; the antisites O on Ta, O on Ge, Ta on O, Ta on Ge, Ge on O and Ge on Ta. Of the sites of O, only three were calculated. Net charges are in brackets, with any spin. With its electrons paired, each is taken at its usual charges, or, if it has none, at growing charges of both signs, up to one that is too great for it, and beyond 4 only as far as its ions' full charges lead. Unpaired electrons are tried where one of those states has a level for them. A listed state needn't be the defect's stable one anywhere in the gap, and at a high charge may include carriers that the host traps beside it. The supercell has 72 atoms, and its images lie 10.4 Å apart. There, at one mean-value k-point, away from Γ, VASP relaxed 122 defect structures with PBEsol, and then, with r²SCAN, each defect's best at each charge that it held. A relaxation stops, often at its first step in the second functional, once it is predicted to gain under 4 meV more in the first or 8 meV in the second, and that gain is counted. One that runs out of steps may have up to 50 meV left. The size correction (after Kumagai and Oba) uses a static permittivity of 20 to 45 by axis.", "A limit is the Fermi level at which the first of these native defects costs nothing, and says nothing of whether a dopant dissolves or is shallow.", "The remaining notes are on the crystal's structure and ground state.", "The gap in r²SCAN is typically 20 to 30% too narrow, by our tests."], "caution": "Some of these results are doubtful; see the notes after them.", "values": {"host_band_gap_eV": 3.3, "p_type_limit_above_valence_band_eV": 1.16, "n_type_limit_below_conduction_band_eV": 1.14, "growth_for_these_limits": "the only one that competing phases leave"}, "structure": {"cell": {"a": 16.9, "b": 4.856, "c": 5.547, "beta": 90.03}, "sites": [["Ge", "4a", 0, 0.1912, 0], ["Ta", "4a", 0.1637, 0.2474, 0.3718], ["Ta", "4a", 0.3268, 0.2544, 0.0341], ["O", "4a", 0.0618, 0.0775, 0.2991], ["O", "4a", 0.1348, 0.4578, 0.6354], ["O", "4a", 0.2103, 0.0627, 0.0495], ["O", "4a", 0.2738, 0.436, 0.3448], ["O", "4a", 0.3502, 0.044, 0.7607], ["O", "4a", 0.4235, 0.4244, 0.0804]], "relaxed_in": "r²SCAN", "starting_structure": "a guess, made by putting other elements into another crystal's structure, and relaxing or resizing it with learned potentials"}, "ground_state": {"method": "r²SCAN", "program": "our DFT code", "energy_above_hull_meV_per_atom": 18, "magnetic_order": "none"}, "notes_on_the_results": {"notes": ["Aligned by the mean electrostatic potential, HSE06's valence-band top lies 0.33 eV below r²SCAN's, and its conduction-band bottom 0.34 eV above r²SCAN's, whose gap is 2.63 eV with the supercell's settings. These values leave out spin–orbit coupling, which narrows the ground state's gap by 0.05 eV. HSE06 can make a gap this wide too narrow, and both limits too hopeful. In our tests the limits were up to 0.7 eV too hopeful in main-group oxides and nitrides, and the gaps fell shortest in salts, while those of titanates and a tantalate were about right. The chemical potentials are bounded by the crystal's competing phases, calculated in our DFT code with r²SCAN at 0 K, and by O₂ at 1000 K and 1 bar, with free energies from CODATA and the NIST-JANAF tables. Any lower form of its own formula is ignored. These energies put the crystal 18 meV per atom above its competing phases of other formulas, which is within the functional's error, so it is taken as level with them, which narrows the chemical potentials' range or fixes them.", "p-type limit: 1.16 eV, counted from the valence-band top into the gap. With the Fermi level there, interstitial Ge (4+) costs nothing. This is with chemical potentials, counted from the elements at 0 K, of 0.00 eV for Ge, −4.00 eV for Ta and −2.73 eV for O, in equilibrium with elemental Ge, solid GeO₂ from the Materials Project and solid Ta₂O₅ (structure by analogy).", "In that growth, with the Fermi level at the valence-band top, the formation energies, in the order in which the donors would pin it, are −4.65 eV for interstitial Ge (4+), −3.20 eV for interstitial Ge (3+, spin 1/2), −4.59 eV for interstitial Ta (5+), −1.81 eV for interstitial Ge (2+), −3.30 eV for Ge on O (4+), −4.03 eV for Ge on O (5+, spin 1/2), −5.18 eV for Ta on O (7+), −1.42 eV for the O vacancy (2+), −1.97 eV for Ta on Ge (3+), −2.50 eV for interstitial Ta (4+, spin 1/2), −3.42 eV for Ta on O (6+, spin 1/2), −1.55 eV for Ge on O (3+, spin 1/2), −1.93 eV for Ta on O (5+), −0.18 eV for Ta on Ge (2+, spin 1/2), 0.06 eV for Ta on O (4+, spin 1/2), 0.37 eV for Ge on O (2+), 2.28 eV for Ta on O (3+), 3.40 eV for O on Ge (4+), 4.25 eV for O on Ge (2+), 4.52 eV for Ta on O (2+, spin 1/2), 9.37 eV for O on Ta (3+), 4.84 eV for O on Ge (+, spin 1/2), 10.03 eV for O on Ta (2+, spin 1/2), 6.73 eV for Ta on O (+) and 10.91 eV for O on Ta (+). For a lower form of O on Ta (+) and a lower form of O on Ta (3+) there is only a rough estimate from PBEsol, by which each would pin the Fermi level later. Interstitial Ge (4+) has 3 O at 1.90 to 1.99 Å.", "n-type limit: 1.14 eV, counted from the conduction-band bottom into the gap. With the Fermi level there, the Ge vacancy (2−) costs nothing. This is in the same growth.", "In that growth, with the Fermi level at the conduction-band bottom, the formation energies, in the order in which the acceptors would pin it, are −2.27 eV for the Ge vacancy (2−), −0.84 eV for Ge on Ta (−), −2.97 eV for O on Ge (4−), −1.79 eV for Ge on Ta (3−), −2.86 eV for the Ta vacancy (5−), −0.88 eV for Ge on Ta (2−, spin 1/2), −0.98 eV for the Ta vacancy (4−, spin 1/2), −0.28 eV for interstitial O (2−), 0.12 eV for the Ge vacancy (−, spin 1/2), 1.44 eV for O on Ta (5−), 3.43 eV for O on Ta (4−, spin 1/2), 5.25 eV for Ge on O (4−), 3.42 eV for Ge on O (2−), 3.46 eV for O on Ge (2−), 5.68 eV for O on Ta (3−), 2.06 eV for interstitial O (−, spin 1/2), 8.78 eV for Ta on O (3−), 6.42 eV for O on Ta (2−, spin 1/2), 8.42 eV for Ta on O (2−, spin 1/2), 4.23 eV for Ge on O (−, spin 1/2), 4.95 eV for O on Ge (−, spin 1/2), 8.48 eV for Ta on O (−) and 8.60 eV for O on Ta (−). Where a defect costs more at a greater charge, by these energies it never takes that charge with the Fermi level in the gap. For a lower form of O on Ta (−), a lower form of O on Ta (3−) and O on Ta (7−) there is only a rough estimate from PBEsol, by which each would pin the Fermi level later. Around the Ge vacancy (2−), its 3 nearest O (at first 1.88 to 2.04 Å away) move about 0.15 Å outwards.", "O on Ge (3+) is left out, since it doesn't hold that charge here, and takes electrons from the valence band or from distant atoms. Ge on O (3−) is left out, since it doesn't hold that charge here, and gives electrons to the conduction band or to distant atoms. Whether a defect holds a charge was tested only in PBEsol or r²SCAN, so a state that is left out might be held with the Fermi level between r²SCAN's band edge and HSE06's. A hole or an electron in a wide orbital that is made of a band's own states is taken to move with that band's edge from r²SCAN to HSE06. The formation energies above include that change, which is 0.67 eV for Ta on O (3−)."]}, "run_times": {"this_property": ["Our DFT code, r²SCAN single point (18 atoms, 36 k-points): 17 s on 4 vCPUs (Intel Xeon).", "Our DFT code, HSE06 single point with band energies (18 atoms, 36 k-points, bands at 3 k-points): 93 s on 16 vCPUs (Intel Xeon).", "Our DFT code, r²SCAN single point with band energies (18 atoms, 100 k-points, bands at 4 k-points): 64 s on 4 vCPUs (Intel Xeon).", "Our DFT code, r²SCAN DFPT Γ-point phonons, permittivity and Born charges with their ground state (18 atoms, 72 k-points, further k-points of its own for the field's response): 71 s on 16 vCPUs (AMD EPYC).", "pydefect, finite-size charge corrections, 172 runs: 1 to 4 s each on 4 vCPUs, summing to 6.6 min.", "Its runs, timed or not, include those on the perfect crystal, and any on an element, but not those behind its hull of competing phases."]}}